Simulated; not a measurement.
{"formula": "Sr2CaWO6", "space_group": "I4/m", "property": "point defect", "of": {"defect": "Nb on W's site"}, "method": {"name": "r²SCAN supercell at one k-point, searched from several starting structures in PBEsol, relaxed in VASP, given its energies by single points in our DFT code, corrected for its size, and set against HSE06's band edges", "program": "VASP 6.6.1 for the supercells' structures, with our DFT code for their energies, our DFT code for the band edges and the permittivity, and pydefect 0.10.1 for the correction", "known_error": "Twenty-four acceptors' levels were 0.26 eV from measured ones on average, and mostly too deep; formation energies were 0.5 eV off for Schottky and Frenkel pairs, nearly all in halides, and a like calculation of neutral oxygen vacancies was 0.8 eV off. All those tests but the oxygen vacancies' had VASP's energies for the supercells, and not our DFT code's. The cells weren't relaxed again in our DFT code, which would usually change the energies only slightly. A capture's relaxation and emission peak are more sensitive to that."}, "notes": ["Charges from +1 to −1 were calculated, in a supercell of 60 atoms whose images lie 10.0 Å apart. There, at one mean-value k-point, away from Γ, VASP relaxed ten defect structures with PBEsol, and then, with r²SCAN, the best at each charge that the defect held. A relaxation stops, often at its first step in the second functional, once it is predicted to gain under 4 meV more in the first or 8 meV in the second, and that gain is counted. One that runs out of steps may have up to 50 meV left. The size correction (after Kumagai and Oba) uses a static permittivity of 18 to 32 by axis.", "Where Nb has a partly filled d or f shell, its levels are less sure, since r²SCAN misplaces such a shell.", "The remaining notes are on the crystal's structure and ground state.", "A real form can lie above another if it is made at high pressure or temperature. DFT can also misrank two forms, as r²SCAN puts rutile above anatase, and hcp Co above bcc.", "In a wide-gap oxide of Ti, V, Nb, Ta, Mo or W, the gap in r²SCAN is typically 0 to 15% below the measured edge of absorption, by our tests."], "caution": "Some of these results are doubtful; see the notes after them.", "values": {"host_band_gap_eV": 4.53, "stable_charges": [1, 0, -1], "transition_levels": [{"charges": "+1/0", "above_valence_band_eV": null, "below_conduction_band_eV": null}, {"charges": "0/-1", "above_valence_band_eV": null, "below_conduction_band_eV": null}], "formation_energy_with_fermi_level_at_valence_band_top_eV": {"+1": null, "0": 1.13, "-1": 2.57}, "formation_energy_with_fermi_level_in_mid_gap_eV": 0.31, "growth_for_these_energies": {"favours_the_defect": "most", "chemical_potentials_from_elements_at_0_K_eV": {"Nb": -9.39, "W": -8.78}, "in_equilibrium_with": ["O₂ gas at 1000 K and 1 bar", "solid Sr₃WO₆ from the Materials Project", "solid CaO from the Materials Project", "solid Sr₃CaNb₂O₉ (structure by analogy)"]}, "unpaired_electrons": {"+1": null, "0": 1, "-1": 0}, "capture_of_a_carrier": {"charge_before": 0, "captures": "electron", "zero_phonon_line_eV": 3.09, "relaxation_energy_eV": 1.12, "mean_phonon_energy_meV": 60, "huang_rhys_factor": null, "classical_barrier_to_nonradiative_capture_eV": 0.87, "emission_peak_if_radiative_eV": 1.98, "emission_width_at_300_K_eV": 0.67}}, "structure": {"cell": {"a": 5.754, "c": 8.355}, "sites": [["Sr", "4d", 0, 0.5, 0.25], ["Ca", "2a", 0, 0, 0], ["W", "2b", 0, 0, 0.5], ["O", "4e", 0, 0, 0.2694], ["O", "8h", 0.2091, 0.3366, 0]], "relaxed_in": "r²SCAN", "starting_structure": "a calculated one from the Materials Project"}, "ground_state": {"method": "r²SCAN", "program": "our DFT code", "energy_above_hull_meV_per_atom": 17, "magnetic_order": "none"}, "notes_on_the_results": {"notes": ["The perfect crystal gains by a distortion that a defect or a carrier set off in another calculation, so it is probably unstable at 0 K, and these numbers are for the undistorted form.", "Aligned by the mean electrostatic potential, HSE06's valence-band top lies 0.73 eV below r²SCAN's, and its conduction-band bottom 0.40 eV above r²SCAN's, whose gap is 3.40 eV with the supercell's settings. These values leave out spin–orbit coupling, which narrows the ground state's gap by 0.03 eV. Unless it is said below, a deep level stays put while those edges move, so its depth changes by that edge's shift.", "The formation energies and levels are from single points in our DFT code with r²SCAN, at the same k-point, on the structures that VASP relaxed: the perfect cell's and the defect's at charges of +1, 0 and −1. The elements' energies are our DFT code's too, as the chemical potentials are. The structures, the spins, the orbitals that decide which states count and the relaxation that follows a capture are VASP's. So are r²SCAN's own gap and band edges above, and the energy by which the perfect crystal traps a carrier, which therefore compares only roughly with the energies here.", "At a charge of −1, it has 6 O at 2.00 Å, where W had 6 O at 1.92 Å. At a charge of 0, with one unpaired electron and 86% of the atoms' spin on two O, it has 6 O at 1.91 to 2.11 Å, where W had 6 O at 1.92 Å. At a charge of +1, it has 6 O at 1.89 to 2.23 Å, where W had 6 O at 1.92 Å, and lies 0.3 Å off the site, and one O atom has moved 1.0 Å off its site, and two O have formed a bond of 1.48 Å.", "At a charge of 0 the defect can capture an electron from the conduction-band bottom, which frees 3.09 eV. The atoms then move, by 9.0 amu^½ Å in mass-weighted distance, and give 1.12 eV to phonons, so the emission peaks at 1.98 eV. Of that relaxation, 0.46 eV is the correction for the cell's size, mostly for the ions' polarisation beyond it. The motion and its forces are only those within the cell. By the forces that set off that motion, the phonons' mean energy is 60 meV, and so the Huang–Rhys factor is 19. That makes the band 0.61 eV wide at half its height in the cold, and 0.67 eV at 300 K. The two states' parabolas cross 0.87 eV up, which is the classical barrier to capture without light. Any error in HSE06's gap passes into these energies. Stiff modes rule the phonons' mean energy, and far softer ones the atoms' motion, so that Huang–Rhys factor can't be trusted. This isn't the light of a transition within Nb's own d or f shells, which wasn't calculated. The electron is taken from its band's edge, though by this method it first traps itself in this crystal, by 0.69 eV, which would lower the zero-phonon line by as much. In our tests in GaN, this method's emission peaks were 0.15 to 0.9 eV too low.", "O₂ is taken as no richer than at 1000 K and 1 bar, and all else is at 0 K. With the Fermi level near enough to the valence-band top, or less than 1.96 eV below the conduction-band bottom, its energy is below zero, so it would form until it had pushed the Fermi level back.", "The charge 0 is stable by only 0.07 eV, which is within this method's error, so it may not be stable at all. This Nb has no valence electron left to give once the defect's charge is −1, so at +1 the further holes are on the host's atoms. Only the nearest neighbours are listed, so longer bonds may be left out. In such a compound of W, HSE06's gap may be too wide as well as too narrow, and the levels' depths err with it. The edges' error also passes into the formation energies of charged states, and of those with a shallow or localised carrier.", "With two or more holes, this defect may have a lower structure than the search found, since two O atoms can then bond, and not every pair was tried. So the values that this is likeliest to change aren't given, and the others are for the structures that were found.", "The remaining notes are on the crystal's structure and ground state.", "The crystal lies 17 meV per atom above another structure of this formula, a measured one (COD 2104688) in space group P2_1/c."]}, "run_times": {"this_property": ["Our DFT code, HSE06 single point with band energies (10 atoms, 4×4×4 k-mesh, bands at 3 k-points): 25 s on 16 vCPUs (AMD EPYC).", "Our DFT code, r²SCAN single point with band energies (10 atoms, 5×5×5 k-mesh, bands at 4 k-points): 8 s on 4 vCPUs (AMD EPYC).", "Our DFT code, r²SCAN DFPT Γ-point phonons, permittivity and Born charges with their ground state (10 atoms, 4×4×4 k-mesh, further k-points of its own for the field's response): 13 s on 16 vCPUs (AMD EPYC).", "pydefect, finite-size charge corrections, 11 runs: 2 s each on 4 vCPUs (Intel Xeon), summing to 22 s.", "Our DFT code, r²SCAN single point, 4 runs (60 atoms, 1 k-point): from 26 s to 98 s (spin-polarised) on 4 vCPUs (Intel Xeon), summing to 3.3 min.", "Its runs, timed or not, include those on the perfect crystal, and any on an element, but not those behind its hull of competing phases."]}}